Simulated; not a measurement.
{"step": "SiCl4* → SiCl3* + Cl*", "covered_by": "acac*, 3 in the cell, or 1.9 a nm²", "abbreviations": {"acac": "acetylacetonate, C5H7O2"}, "face": "NiSi(111)", "about": "Part of a network of reactions for the thermal atomic layer deposition of NiSi on itself. The slab was cut from the crystal at rev-vdW-DF2's lattice (a = 5.156, b = 3.364, c = 5.600 Å), and is 8.2 Å thick, with its lowest 57% of atoms held and Ni and Si outermost. In rev-vdW-DF2 it had the lowest surface energy, by only 1 to 3%, of 39 endings of 9 low-index faces that aren't polar, each in its smallest cell, at chemical potentials midway between those of the film's equilibria with its two neighbouring solids. In rev-vdW-DF2's tests of this slab with Cl, CO and an adatom, a finer k-mesh than the energies' moved an energy of adsorption by up to 0.01 eV (0.8%), a wider cell (where the site was the same) by 0.009 eV (0.7%), and more held layers by 0.03 eV (2.3%), where the percentages are of those energies' mean size.", "method": "Plane-wave PAW DFT in our DFT code. rev-vdW-DF2 made the structures and vibrations, from starts that learned potentials proposed, and r²SCAN+rVV10, optB88-vdW and RPBE are single points on those structures. optB88-vdW is close kin to rev-vdW-DF2, so their agreement shows little. RPBE has no dispersion, so it binds large fragments too weakly, to the slab and to each other. A star marks what is adsorbed. Energies are electronic, with no zero-point energy unless they say so. PET-MAD ran with D3 dispersion. The slab is Ni56Si64, with its lowest 68 atoms held, in a cell of 1.54 nm² by 27.5 Å, with a dipole correction. Its k-mesh is 2×2 shifted for structures and 3×3 shifted for energies, which are extrapolated from a Gaussian smearing of 0.2 eV. Each energy had a search for lower electronic states. rev-vdW-DF2's also tested for a magnet, and the other methods have spin only where it found one. In a bond or a structure the slab's atoms are marked (s) and the layer's (l), and z is from the slab's highest atom under the layer alone. Atoms count as bonded within 1.22 times the sum of their covalent radii plus 0.1 Å, and hollows of different stacking aren't told apart. Wavenumbers are with the slab held still, so by the reduced mass the stretch of a bond to one of its atoms is too low, by up to about half where that atom is much the lighter. The layer is held still too, so the stretch of a heavy atom's bond to one of its light atoms can be several times too low. The layer's copies are spectators, and whatever the equation names is added to them. Every structure has that same count, which stay whole on the slab but are arranged anew, and its energy is taken against the layer alone, as its own search arranged it, which needn't be the lowest way. What is added can squeeze the spectators into the rest of a small cell, which can cost more than on a wide face at this coverage. Only a metal atom that is added, bare or in a complex, may bond to spectators, and not if one of its ligands is their like. Any other bond to one counts as another species, and so as another step. Whether such a layer would form, or last at a process's temperature, isn't tested here. Each reactant and product is at its lowest found, in a cell of its own with the whole layer. But SiCl4* was sought by landing the free molecule, so a lower form may lie behind a barrier. A path may pass through such a form, and the values still count from the given one.", "the_layer_alone_in_rev-vdW-DF2": {"copies_by_their_bonds": {"C to 1 Ni; C to 1 Si; O to 1 Si (×2)": 2, "C to 1 Si (×2); O to 1 Ni; O to 1 Si": 1}}, "search": "The learned potential PET-MAD began 18 scans and 40 guesses with the bonds half made, tried tops in 64 further arrangements of the spectators, and refined the lowest. DFT tried 2 of its lowest paths, and a lower one may exist. Moves between sites, of the spectators too, are taken to be faster than the step.", "known_errors": ["Against 15 barriers of small molecules on Ru, Rh, Ir and NiAl, derived from measurements (three are those of functionals that match molecular beams, one of them RPBE), the mean absolute error was 0.41 eV (46% of the mean size) in rev-vdW-DF2, 0.50 (55%) in r²SCAN+rVV10, 0.35 (39%) in optB88-vdW and 0.16 (18%) in RPBE. On average rev-vdW-DF2 put the 7 from the gas 0.56 eV (77%) too low, the 5 splittings on the surface 0.29 eV (31%) too low and the 3 recombinations 0.28 eV (22%) too high. In rev-vdW-DF2, 29 differences between them of over 0.2 eV (0.87 on average) were 58% off, and 86% had the right sign. So rev-vdW-DF2 missed our pass mark (0.2 eV and 25%, with differences under 50% off and 85% right in sign). RPBE met it. Trends between faces are barely tested. No measured case had a halogen, a precursor or a large ligand, or was on Mo or a silicide.", "That check is of clean faces. Among spectators only two values were checked, water's binding among O on Ru and CO's barrier to burning among O on Rh (with 0.44 of a layer, against the measured 0.5), and the mean absolute error was 0.18 eV (20% of the mean size) in rev-vdW-DF2, 0.33 (37%) in r²SCAN+rVV10, 0.18 (21%) in optB88-vdW and 0.27 (30%) in RPBE. These are too few for a pass.", "A lower arrangement may exist. A fragment that is no step's reactant has seldom had such a start.", "Of 161 random states and tops on covered faces, a search twice as long from another seed found one lower by over 0.1 eV for 29 (18%), by 1.12 eV at most, and only a higher one for 25. It found one for 1 of the 2 that had none.", "In 14 random cases with no spin in the narrower cells, VASP's r²SCAN+rVV10 gave the saddles' heights over their two ends within 0.008 eV of this program's on average (1.0% of their mean size), and 0.04 eV at worst."], "outcome": "The top is a saddle that was converged on DFT's forces, with a negative curvature along its mode. DFT relaxations from its two sides gave the structures before and after it. Those could stop at 0.05 eV/Å, so either may be a shelf and no true minimum.", "top_above_the_reactants_eV": {"covered": {"rev-vdW-DF2": 0.82, "r²SCAN+rVV10": 0.94, "optB88-vdW": 0.82, "RPBE": 0.85, "range": "0.12 eV, 14% of their mean size (0.12 eV without RPBE)"}, "clean": {"rev-vdW-DF2": 0.52, "r²SCAN+rVV10": 0.6, "optB88-vdW": 0.55, "RPBE": 0.81}}, "top_above_the_free_molecule_eV": {"covered": {"rev-vdW-DF2": 0.31, "r²SCAN+rVV10": 0.4, "optB88-vdW": 0.13, "RPBE": 1.12, "range": "0.99 eV, 202% of their mean size (0.27 eV without RPBE)", "signs": "agree"}, "clean": {"rev-vdW-DF2": 0.11, "r²SCAN+rVV10": 0.17, "optB88-vdW": 0.03, "RPBE": 1.05}}, "rates": {"about": "By transition-state theory, at kT/h over the highest in free energy of the top and the two sides, with no tunnelling, diffusion or count of equivalent paths. Where two fragments meet, a constant is per site, and is to be multiplied by both coverages. The adsorbate's atoms vibrate harmonically on a rigid slab, with imaginary modes and those under 50 cm⁻¹ raised to that, which understates the entropy of what is loosely bound. They leave out the layer's own vibrations and the entropy of its arrangements. The products apart have no energy here, so no rise to them is counted.", "°C": [200, 300, 400], "forward": {"rev-vdW-DF2_zero_point_change_to_the_top_eV": -0.05, "rev-vdW-DF2_prefactor_over_the_top_at_300_°C_per_s": "1.4e+13", "log10_rate_constant_per_s": {"rev-vdW-DF2": [4.9, 6.4, 7.4], "r²SCAN+rVV10": [3.6, 5.4, 6.6], "optB88-vdW": [4.9, 6.4, 7.5], "RPBE": [4.6, 6.2, 7.3], "range": [1.3, 1.0, 0.9], "range_without_RPBE": [1.3, 1.0, 0.9]}}, "from_the_gas": {"about": "Of an ideal gas that is trapped at every collision, and then either leaves or takes this step, on 15 sites a nm². It assumes a free way to where the path begins, which may be a ready hole in the layer, so the real chance may be orders of magnitude lower.", "collisions_per_site_and_s_at_10_Pa": [6200.0, 5600.0, 5200.0], "log10_chance_per_collision_if_the_way_in_is_free": {"rev-vdW-DF2": [-6.0, -5.2, -4.7], "r²SCAN+rVV10": [-7.0, -6.1, -5.4], "optB88-vdW": [-4.1, -3.6, -3.3], "RPBE": [-14.6, -12.4, -10.8], "range": [10.5, 8.8, 7.5], "range_without_RPBE": [2.9, 2.5, 2.1]}}}, "in_rev-vdW-DF2": {"apart": {"SiCl4*": "it lies clear of the slab", "Cl*": "Cl to 1 Si"}, "along_the_path": {"before": {"eV_against_the_top_on_the_structures_mesh": -0.82, "parting_Si2–Cl5_Å": 2.03, "bonded": "it lies clear of the slab"}, "top": {"eV_against_the_top_on_the_structures_mesh": 0.0, "parting_Si2–Cl5_Å": 2.62, "bonded": "Cl to 1 Si"}, "after": {"eV_against_the_top_on_the_structures_mesh": -0.45, "parting_Si2–Cl5_Å": 3.4, "bonded": "Cl to 1 Si (×2)"}}, "at_the_top": {"bonds_to_the_slab_Å": {"Cl5–Si(s)": [2.27]}, "own_bonds_Å": {"Cl1–Si2": 2.11, "Si2–Cl3": 2.1, "Si2–Cl4": 2.1, "Si2–Cl5": 2.62}, "bader_charge_e": -0.76, "bader_charges_e": {"Cl1": -0.71, "Si2": 2.05, "Cl3": -0.72, "Cl4": -0.72, "Cl5": -0.66}, "work_function_eV": {"the_layer_alone": 3.85, "with_it": 4.63}, "moment_of_the_cell_μB": 0.59, "wavenumbers_cm-1": "106i 22 26 30 38 54 78 101 143 148 156 221 390 487 496", "to_the_nearest_spectators_Å": ["Cl5–H(l) 2.63", "Cl1–H(l) 2.86", "Cl3–O(l) 3.23"], "structure_Å": "Cl1 0.00 0.00 5.64; Si2 0.70 -1.49 4.32; Cl3 -1.02 -2.35 3.47; Cl4 1.55 -2.99 5.51; Cl5 2.15 -1.16 2.16; Si(s) 2.77 -1.29 -0.03; H(l) 3.92 0.69 2.74; H(l) -0.82 2.33 4.20; O(l) -3.10 -4.06 1.68"}}, "notes": ["Some of the clean face's values are from a cell of another width.", "In RPBE the reactant lies above the free molecule at this structure, so barriers and rates from that state mean little there."], "doubts": ["Some of these results are doubtful; see the notes after them."], "notes_on_the_results": {"doubts": ["Past the top one product has yet to bond to the surface. DFT didn't follow the rest of the way, so the barrier may be too low."]}, "run_times": ["a search for a fragment's layers with the learned potential PET-MAD (190 atoms): 1,984 s on 16 vCPUs (AMD EPYC).", "anneals by molecular dynamics, and relaxations with a learned potential, and not DFT (162 atoms): 159 s on one shared H100.", "relaxations with a learned potential, and not DFT (162 atoms): 2 s on one shared H100.", "rev-vdW-DF2 relaxation of a slab in our DFT code, 4 runs (162 atoms): 160 to 664 s each on 16 vCPUs (AMD EPYC).", "rev-vdW-DF2 single point on a slab in our DFT code, with a search for lower electronic states, 3 runs (162 to 167 atoms): 80 to 1,579 s each on 16 vCPUs (AMD EPYC, Intel Xeon).", "a search for a fragment's poses with the learned potential PET-MAD (125 atoms): 670 s on 16 vCPUs (AMD EPYC).", "a search for a step's saddles with the learned potential PET-MAD, 2 runs (125 to 167 atoms): 1,532 to 3,239 s each on 16 vCPUs (AMD EPYC, Intel Xeon).", "a search for a fragment's poses among spectators with the learned potential PET-MAD (167 atoms): 1,095 s on 16 vCPUs (AMD EPYC).", "rev-vdW-DF2 search for a saddle and its ends in our DFT code, with the learned potential PET-MAD choosing the steps (167 atoms): 3,352 s on 16 vCPUs (Intel Xeon).", "r²SCAN+rVV10 single point on a slab in our DFT code, with a search for lower electronic states (162 atoms): 442 s on 16 vCPUs (AMD EPYC).", "optB88-vdW single point on a slab in our DFT code, with a search for lower electronic states (162 atoms): 122 s on 16 vCPUs (AMD EPYC).", "RPBE single point on a slab in our DFT code, with a search for lower electronic states (162 atoms): 87 s on 16 vCPUs (AMD EPYC).", "r²SCAN+rVV10 single point on a slab in our DFT code, with a search for lower electronic states (167 atoms): 439 s on 32 vCPUs (AMD EPYC).", "optB88-vdW single point on a slab in our DFT code, with a search for lower electronic states (167 atoms): 620 s on 32 vCPUs (Intel Xeon).", "RPBE single point on a slab in our DFT code, with a search for lower electronic states (167 atoms): 425 s on 32 vCPUs (Intel Xeon).", "rev-vdW-DF2 force constants of an adsorbate by finite differences in our DFT code (167 atoms): 1,047 s on 16 vCPUs (AMD EPYC)."]}